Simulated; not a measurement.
{"formula": "CuZn2F6", "space_group": "P4_2/mnm", "property": "dielectric response", "method": {"name": "r²SCAN finite displacements for the vibrations and the Born charges, by forces and Berry phases, and HSE06 perturbation theory for the electronic permittivity, at 0 K, in its magnetic order and averaged over that order's domains", "program": "dft", "known_error": "In our tests of this method on magnetic insulators in which HSE06 gave a value, most of them with a U, the electronic permittivity was typically 5% from the measured one (12 crystals, whose mean errors reached 10%), and the static one typically 7% (15, many measured at room temperature, whose mean errors reached 21%)."}, "notes": ["Perturbation theory here doesn't take r²SCAN with spin, so the electronic permittivity is HSE06's, on the same structure.", "The indices and the reflectance, at normal incidence, hold well below the gap and above the vibrations, and the polarisability is by Clausius and Mossotti's relation. A single permittivity is a mean over directions, and the single index and the reflectance follow from the mean electronic permittivity. The principal indices are listed lowest first, and the birefringence is their spread.", "Tensors have x along a and y in the plane of a and b, and a Born tensor is that of the atom at its site's listed position, with a row for each direction of the field. An element's sites are numbered in the structure's order.", "The listed frequencies are harmonic, at Γ and transverse, with each degenerate set given once. Stability away from Γ wasn't calculated.", "The remaining notes are on the crystal's structure and ground state.", "r²SCAN can choose the wrong magnetic order, or give one to a crystal that really has none."], "caution": "Some of these results are doubtful; see the notes after them.", "structure": {"cell": {"a": 4.616, "c": 9.605}, "sites": [["Cu", "2a", 0, 0, 0], ["Zn", "4e", 0, 0, 0.3324], ["F", "4f", 0.2939, 0.2939, 0], ["F", "8j", 0.3005, 0.3005, 0.3315]], "relaxed_in": "r²SCAN", "starting_structure": "a calculated one from the Alexandria database"}, "values": {"static_permittivity": 7.19, "electronic_permittivity": 2.38, "ionic_permittivity": 4.81, "refractive_index": 1.54, "principal_refractive_indices": [1.539, 1.539, 1.551], "birefringence": 0.012, "reflectance_below_the_gap": 0.046, "electronic_polarisability_Å3_per_formula_unit": 7.7, "static_permittivity_tensor": [[7.54, 0, 0], [0, 7.54, 0], [0, 0, 6.49]], "electronic_permittivity_tensor": [[2.37, 0, 0], [0, 2.37, 0], [0, 0, 2.4]], "born_charges_e": [{"site": "Cu", "mean": 2.19, "tensor": [[2.2, 0.28, 0], [0.28, 2.2, 0], [0, 0, 2.17]]}, {"site": "Zn", "mean": 2.33, "tensor": [[2.3, 0.11, 0], [0.11, 2.3, 0], [0, 0, 2.4]]}, {"site": "F1", "mean": -1.15, "tensor": [[-1.19, -0.55, 0], [-0.55, -1.19, 0], [0, 0, -1.06]]}, {"site": "F2", "mean": -1.14, "tensor": [[-1.1, -0.41, -0.01], [-0.41, -1.1, -0.01], [0.01, 0.01, -1.21]]}], "infrared_active_frequencies_cm-1": [94, 152, 194, 205, 229, 252, 293, 308, 341, 407, 420, 508], "permittivity_that_each_adds": [0.01, 1.66, 0.8, 0.08, 0.27, 0.0, 1.07, 0.0, 0.02, 0.09, 0.8, 0.0], "other_optical_frequencies_cm-1": [58, 62, 121, 129, 134, 145, 175, 186, 195, 211, 215, 222, 224, 256, 279, 343, 353, 370, 370, 386, 401, 448, 450, 491, 532], "highest_polar_longitudinal_frequency_cm-1": 543}, "ground_state": {"method": "r²SCAN", "program": "dft", "energy_above_hull_meV_per_atom": 20, "magnetic_order": "antiferromagnetic"}, "notes_on_the_results": {"notes": ["Of the 4.81 that the ions add to the mean permittivity, 1.66 comes from the vibration at 152 cm⁻¹ (kinetic energy 62% F and 33% Zn), 1.07 from that at 293 cm⁻¹ (56% F and 36% Cu) and 0.80 from that at 194 cm⁻¹ (51% F and 46% Cu). The polar vibrations' mean frequency, weighted by what each adds and taken over inverse squares, is 202 cm⁻¹.", "The lowest optical vibration's kinetic energy is 64% Zn and 36% F, and the highest one's 100% F.", "Where the gap without exact exchange is narrow or closed, as it is here, HSE06's electronic permittivity can be far off.", "The structure's symmetry forbids piezoelectricity.", "For comparison, the crystal was relaxed again and calculated wholly in PBEsol, with a U of 7 eV on Cu. Its volume there is 0.5% larger. Its gap on the k-mesh is then 2.59 eV. That gives a mean electronic permittivity of 2.76 and a static one of 7.79, with the lowest vibration at 46 cm⁻¹. That relaxation, and any run in PBEsol with phonons or Berry phases, count in this record's times, but not in its values.", "The remaining notes are on the crystal's structure and ground state.", "Without a U, the gap in r²SCAN of a compound with moments on an open d shell can be several times too narrow."]}, "run_times": {"this_property": ["r²SCAN finite-difference Γ-point phonons with their ground state (36 atoms, 60 k-points, spin-polarised): 7.2 min on 16 vCPUs (AMD EPYC).", "r²SCAN single point with Berry-phase polarisation, 31 runs (36 atoms, 128 k-points, spin-polarised): 22 s to 2.9 min each on 16 vCPUs, summing to 52 min.", "HSE06 single point (36 atoms, 24 k-points, spin-polarised): 5.1 min on 16 vCPUs (Intel Xeon).", "HSE06 DFPT permittivity and Born charges with their ground state (36 atoms, 24 k-points, further k-points of its own for the field's response, spin-polarised): 5.4 min on 32 vCPUs (AMD EPYC).", "PBEsol+U single point, 2 runs (36 atoms, 24 k-points, spin-polarised): 24 to 44 s each on 4 vCPUs (AMD EPYC).", "PBEsol+U single point (36 atoms, 90 k-points, spin-polarised): 27 s on 16 vCPUs (AMD EPYC).", "PBEsol+U search for the lowest filling of the orbitals (36 atoms, 8 k-points, spin-polarised, light settings): 2.0 min on 4 vCPUs (AMD EPYC).", "PBEsol+U relaxation (36 atoms, 24 k-points, spin-polarised, 5 steps): 17 s on 16 vCPUs (AMD EPYC).", "PBEsol+U single point with band energies, 2 runs (36 atoms, 90 k-points, spin-polarised): 54 s (bands at 53 k-points) and 58 s (bands at 38 k-points) on 16 vCPUs (AMD EPYC).", "PBEsol+U DFPT Γ-point phonons, permittivity and Born charges with their ground state (36 atoms, 32 k-points, further k-points of its own for the field's response, spin-polarised): 7.1 min on 16 vCPUs (Intel Xeon).", "Together these used 23 vCPU-hours."]}}